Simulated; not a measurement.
{"formula": "ZnMnSnF6", "space_group": "P-31c", "property": "electric field gradients and quadrupole couplings", "method": {"name": "r²SCAN+U (U = 1.7 eV on Mn)", "program": "dft", "known_error": "In our tests on 74 crystals, none a known magnet or with a U, 83 quadrupole couplings lay typically 10% from the measured ones, but small ones can be far off, and in four salts with nearly degenerate d orbitals Fe's Mössbauer splittings were mostly 1.6 to 3 times too large."}, "notes": ["The gradients are for atoms at rest. Vzz is the tensor's principal value of largest size. A coupling is the size of eQVzz/h, for the isotope's tabulated quadrupole moment Q (Stone, IAEA, INDC(NDS)-0833, 2021).", "Spin–orbit coupling is left out, which can move the gradients at and beside Sn. In our tests it moved some heavy elements' by next to nothing, and Bi's in Bi₂Se₃ by over half.", "The gradients are those of the magnetic state, whose order, uneven filling of the orbitals or slight distortion can give a site a gradient or an asymmetry that the structure's symmetry forbids. Where it makes a site's atoms differ, the largest is given. An NQR line leaves out the hyperfine field of that order, which would split it.", "The remaining notes are on the crystal's structure and ground state.", "In our tests on five chlorides and bromides, the gap in r²SCAN with a U was up to 1.5 eV too narrow. We have tested no fluoride, whose gap may be several eV too narrow.", "r²SCAN+U can choose the wrong magnetic order, or give one to a crystal that really has none."], "caution": "The crystal's structure or ground state is in some doubt; see the notes after the results.", "values": {"sites": {"Zn": {"Vzz_1e21_V_per_m2": 0.91, "asymmetry": 0.0, "isotope": "67Zn", "quadrupole_coupling_size_MHz": 2.68, "highest_NQR_line_MHz": 0.804}, "Mn": {"Vzz_1e21_V_per_m2": 1.89, "asymmetry": 0.0, "Vzz_axis": "along c", "isotope": "55Mn", "quadrupole_coupling_size_MHz": 15.1, "highest_NQR_line_MHz": 4.53}, "Sn": {"Vzz_1e21_V_per_m2": -0.76, "asymmetry": 0.0}, "F": {"Vzz_1e21_V_per_m2": -5.93, "asymmetry": 0.48}}}, "structure": {"cell": {"a": 5.462, "c": 10.104}, "sites": [["Zn", "2c", "1/3", "2/3", 0.25], ["Mn", "2d", "2/3", "1/3", 0.25], ["Sn", "2b", 0, 0, 0], ["F", "12i", 0.0118, 0.3645, 0.1401]], "relaxed_in": "r²SCAN+U (U = 1.7 eV on Mn)", "starting_structure": "a calculated one from the Alexandria database"}, "ground_state": {"method": "r²SCAN+U", "program": "dft", "energy_above_hull_meV_per_atom": 58, "magnetic_order": "ferromagnetic", "kind_of_order_is_decided_in_this_method": false}, "notes_on_the_results": {"notes": ["By Löwdin's projections, Mn's d orbitals hold 5.19 electrons, and dxy + dx²−y² − (dxz + dyz)/2 − dz² is +0.01, with z along the axis of Vzz. These counts move charge from anions to cations, so they compare only between sites with like neighbours, and to about 0.03 electron. A positive imbalance makes Vzz more positive, but uneven p orbitals, which aren't counted, often outweigh it.", "The remaining notes are on the crystal's structure and ground state.", "The magnetic order is undecided, since the lowest states are too close to rank with confidence.", "The gap depends on the order: in r²SCAN+U and on the same k-points, another state, with opposed spins and no net moment, has a gap that is 0.27 eV wider."]}, "run_times": {"this_property": ["r²SCAN+U single point with electric field gradients (18 atoms, 196 k-points, spin-polarised): 22 s on 16 vCPUs (AMD EPYC).", "r²SCAN+U single point (18 atoms, 196 k-points, spin-polarised): 23 s on 16 vCPUs (AMD EPYC).", "Together these used 12 vCPU-minutes."]}}